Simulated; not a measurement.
{"conductor": "RuAl (CsCl type)", "boundary": "Σ5 (001) twist boundary", "disorientation_deg": 36.9, "series": ["The resistance of grain boundaries in RuAl (CsCl type): twist on (001)", "The resistance of the Σ5 (001) twist boundary in cubic conductors"], "method": "Landauer transmission at zero bias between two semi-infinite perfect crystals, from plane-wave PAW DFT in our DFT code, in r²SCAN, PBEsol and LAK (the meta-GGA of Lebeda, Aschebrock and Kümmel), all on one structure. The junction's potential comes from a slab of 350 atoms, with about 15 Å or more of each crystal, k-points that span 57 Å or more, Fermi–Dirac occupations at 300 K and no search for lower electronic states. Each crystal's potential comes from a bulk run of its own. The plane waves fade out smoothly around 450 eV in r²SCAN, 360 eV in PBEsol and 570 eV in LAK. The conductance per area, G, is averaged over the electrons' energies at 300 K, with the atoms at rest, and is summed over 294 inequivalent k-points in r²SCAN, which the program refined. With G₁ and G₂ the perfect crystals' ballistic conductances, the specific resistance is 1/G − (1/G₁ + 1/G₂)/2, a formula that takes the arriving electrons' directions to be randomised. 1 fΩ m² is 10⁻¹⁵ Ω m². In r²SCAN, PBEsol and LAK we left out the program's second self-consistent run, at 300 K and on refined k-points.", "structure_found_by": "The clean boundary is flat, ordered and at 0 K. 2,148 trials on interatomic potentials, ranked by the learned potential PET-MAD, proposed its forms, at the crystal's own composition. r²SCAN relaxed the best in a periodic bicrystal, whose boundaries are about 15 Å apart, and this is the lowest that ended soundly, or the simplest that ties with it. It was then set between two perfect crystals at r²SCAN's lattice, which were held at the offset of that bicrystal's grains, and r²SCAN relaxed the 23 Å between them again, in a slab with about 7 Å or more of each.", "tests": "On 15 ordered grain boundaries in 11 conductors, 25 Å of each crystal in the slab changed the resistance by at most 0.5%. Relaxing a region about 10 Å thicker around each of those boundaries changed its resistance by at most 2%. As a second code, SIESTA with TBtrans repeated 200 of our smaller ordered boundaries in PBEsol, on the same structures and by the same formula. Of those, 95 had a guest, and 183 were drawn at random. It gave no result on 2 more. Our DFT code's whole resistance differed from SIESTA's by a median 1.3%, and by at most 20%.", "lab_check": "We found no usable measurement of the resistance of a boundary or fault in such a compound. On elemental metals' clean boundaries this method missed its lab check, as in earlier studies, since real polycrystals resisted up to several times as much.", "doubts": ["Some of these results are doubtful; see the notes after them."], "results": {"r²SCAN": {"specific_resistance_fOhm_m2": 2.65, "conductance_per_fOhm_m2": 0.291, "perfect_crystal's_ballistic_conductance_per_fOhm_m2": 1.27, "percent_of_channels_reflected": 77.0, "percent_that_must_reflect_for_want_of_a_channel_at_the_same_wavevector_of_this_cell": 3.0, "program's_estimate_of_the_k_sum's_error_in_the_conductance_percent": 0.7}, "PBEsol": {"specific_resistance_fOhm_m2": 2.35, "conductance_per_fOhm_m2": 0.319, "perfect_crystal's_ballistic_conductance_per_fOhm_m2": 1.27, "percent_of_channels_reflected": 75.0, "percent_that_must_reflect_for_want_of_a_channel_at_the_same_wavevector_of_this_cell": 3.0, "program's_estimate_of_the_k_sum's_error_in_the_conductance_percent": 0.7}, "LAK": {"specific_resistance_fOhm_m2": 3.01, "conductance_per_fOhm_m2": 0.2627, "perfect_crystal's_ballistic_conductance_per_fOhm_m2": 1.26, "percent_of_channels_reflected": 79.1, "percent_that_must_reflect_for_want_of_a_channel_at_the_same_wavevector_of_this_cell": 3.0, "program's_estimate_of_the_k_sum's_error_in_the_conductance_percent": 0.7}}, "range_across_methods_as_percent_of_their_mean": 24.8, "resistivity_that_one_such_boundary_across_a_line_every_10_nm_would_add_uOhm_cm": {"r²SCAN": 26.5, "PBEsol": 23.5, "LAK": 30.1}, "copper_calculated_likewise": {"boundary": "Σ5 (210)[001] symmetric tilt boundary", "specific_resistance_fOhm_m2": {"r²SCAN": 0.142, "PBEsol": 0.14, "LAK": 0.146}, "this_boundary's_over_that": {"r²SCAN": 19, "PBEsol": 17, "LAK": 21}}, "the_boundary": {"about": "In r²SCAN, for the clean boundary in the periodic bicrystal. A bond joins unlike atoms within 3.23 Å. An atom is disturbed if its neighbours lie, as a root mean square, over a tenth of the shortest bond from their places in either grain.", "lattice_constants_A": [2.983, 2.983, 2.983], "energy_J_m2": 1.661, "excess_volume_A3_per_A2": 0.3, "repeat's_area_A2": 89.0, "the_boundary's_plane_is": "no mirror or glide plane", "disturbed_atoms_per_nm2": 38.2, "net_bonds_missing_per_nm2": 11.2, "shortest_distances_A": {"bicrystal": {"Al–Al": 2.71, "Al–Ru": 2.39, "Ru–Ru": 2.33}, "bulk": {"Al–Al": 2.98, "Al–Ru": 2.58, "Ru–Ru": 2.98}}}, "its_electrons": {"method": "r²SCAN", "percent_reflected_at_0.15_eV_below_the_Fermi_level_at_it_and_0.15_eV_above": [75, 77, 75], "least_and_most_Bader_charge_e": {"between_the_crystals": {"Al": [1.89, 2.14], "Ru": [-2.56, -1.3]}, "in_the_lower_crystal": {"Ru": -2.11, "Al": 2.13}}}, "structure": {"repeat_in_the_plane_A": [[9.4332, 0.0, 0.0], [0.0, 9.4332, 0.0]], "lower_crystal": {"fills_the_heights_below_A": 3.923, "vectors_A": [[2.83, -0.9433, 0.0], [0.9433, 2.83, 0.0], [0.0, 0.0, 2.983]], "atoms_A": [["Ru", 0.943, 7.547, 6.161], ["Al", 2.83, 8.49, 7.652]]}, "atoms_between_A": [["Al", 2.83, 8.492, 4.67], ["Al", 3.772, 1.887, 4.67], ["Al", 4.716, 4.717, 4.672], ["Al", 5.66, 7.547, 4.67], ["Al", 6.604, 0.943, 4.67], ["Al", 7.546, 3.775, 4.672], ["Al", 8.493, 6.604, 4.672], ["Al", 0.002, 0.0, 4.671], ["Al", 0.941, 2.828, 4.672], ["Al", 1.887, 5.659, 4.672], ["Ru", 0.947, 7.546, 6.164], ["Ru", 1.887, 0.943, 6.164], ["Ru", 2.828, 3.771, 6.164], ["Ru", 3.774, 6.606, 6.161], ["Ru", 4.718, 0.002, 6.164], ["Ru", 5.66, 2.829, 6.161], ["Ru", 6.605, 5.663, 6.164], ["Ru", 7.548, 8.491, 6.162], ["Ru", 8.487, 1.887, 6.166], ["Ru", 0.001, 4.715, 6.175], ["Al", 2.836, 8.496, 7.658], ["Al", 1.886, 5.663, 7.658], ["Al", 8.494, 6.606, 7.661], ["Al", 5.66, 7.561, 7.656], ["Al", 0.004, 0.001, 7.653], ["Al", 4.716, 4.718, 7.647], ["Al", 0.944, 2.823, 7.663], ["Al", 3.771, 1.878, 7.657], ["Al", 6.597, 0.943, 7.66], ["Al", 7.547, 3.769, 7.66], ["Ru", 6.597, 5.663, 9.133], ["Ru", 2.837, 3.772, 9.137], ["Ru", 0.004, 4.716, 9.154], ["Ru", 3.778, 6.611, 9.139], ["Ru", 0.944, 7.558, 9.147], ["Ru", 5.65, 2.827, 9.144], ["Ru", 8.496, 1.875, 9.149], ["Ru", 7.547, 8.502, 9.148], ["Ru", 1.891, 0.93, 9.164], ["Ru", 4.714, 0.007, 9.186], ["Al", 7.548, 3.756, 10.593], ["Al", 1.897, 5.677, 10.607], ["Al", 8.479, 6.615, 10.62], ["Al", 5.661, 7.543, 10.617], ["Al", 0.98, 2.815, 10.623], ["Al", 4.699, 4.724, 10.626], ["Al", 3.758, 1.893, 10.64], ["Al", 6.609, 0.966, 10.646], ["Al", 0.0, -0.001, 10.651], ["Al", 2.833, 8.475, 10.651], ["Ru", 6.613, 5.608, 12.069], ["Ru", 0.013, 4.698, 12.115], ["Ru", 2.805, 3.829, 12.114], ["Ru", 5.633, 2.838, 12.117], ["Ru", 0.931, 7.51, 12.123], ["Ru", 8.545, 1.945, 12.126], ["Ru", 7.491, 8.517, 12.127], ["Ru", 3.803, 6.622, 12.14], ["Ru", 1.93, 0.9, 12.194], ["Ru", 4.727, -0.008, 12.235], ["Al", 9.374, 9.377, 13.478], ["Al", 8.471, 6.647, 13.473], ["Al", 7.415, 3.821, 13.505], ["Al", 3.727, 2.114, 13.514], ["Al", 1.992, 5.674, 13.524], ["Al", 5.757, 7.246, 13.578], ["Al", 0.987, 2.724, 13.589], ["Al", 6.878, 1.172, 13.666], ["Al", 2.591, 8.393, 13.73], ["Al", 4.696, 4.718, 13.787], ["Ru", 4.913, 9.393, 14.561], ["Ru", 7.342, 8.49, 15.115], ["Ru", 3.832, 6.807, 15.191], ["Ru", 5.504, 2.644, 15.224], ["Ru", 7.084, 5.602, 15.248], ["Ru", 2.366, 3.913, 15.27], ["Ru", 0.788, 6.87, 15.294], ["Ru", 8.549, 2.707, 15.327], ["Ru", 2.627, 1.03, 15.405], ["Ru", 0.206, 0.121, 15.954], ["Al", 9.415, 4.797, 16.73], ["Al", 7.316, 1.121, 16.793], ["Al", 2.169, 8.341, 16.849], ["Al", 5.706, 6.793, 16.928], ["Al", 1.041, 2.27, 16.943], ["Al", 6.712, 3.841, 16.994], ["Al", 8.446, 7.403, 17.003], ["Al", 2.703, 5.694, 17.014], ["Al", 4.665, 0.14, 17.04], ["Al", 3.757, 2.87, 17.046], ["Ru", 0.016, 0.09, 18.283], ["Ru", 6.651, 8.615, 18.325], ["Ru", 8.523, 2.895, 18.379], ["Ru", 3.834, 7.571, 18.392], ["Ru", 2.778, 0.998, 18.39], ["Ru", 5.651, 2.006, 18.396], ["Ru", 0.921, 6.678, 18.4], ["Ru", 4.734, 4.818, 18.403], ["Ru", 7.525, 5.687, 18.403], ["Ru", 1.9, 3.907, 18.45], ["Al", 7.555, 1.04, 19.867], ["Al", 4.721, 0.083, 19.868], ["Al", 1.898, 8.55, 19.873], ["Al", 8.48, 7.623, 19.878], ["Al", 5.702, 6.701, 19.895], ["Al", 9.42, 4.793, 19.892], ["Al", 3.767, 2.901, 19.899], ["Al", 0.949, 1.972, 19.901], ["Al", 6.618, 3.84, 19.912], ["Al", 2.836, 5.76, 19.925], ["Ru", 0.002, 0.076, 21.333], ["Ru", 6.613, 8.586, 21.355], ["Ru", 4.725, 4.8, 21.364], ["Ru", 3.785, 7.641, 21.37], ["Ru", 5.666, 1.958, 21.371], ["Ru", 0.938, 6.689, 21.374], ["Ru", 2.836, 1.014, 21.371], ["Ru", 7.558, 5.744, 21.382], ["Ru", 8.5, 2.905, 21.379], ["Ru", 1.886, 3.853, 21.385], ["Al", 6.608, 3.853, 22.861], ["Al", 5.666, 6.693, 22.855], ["Al", 1.886, 8.573, 22.859], ["Al", 7.558, 1.02, 22.861], ["Al", 3.783, 2.91, 22.858], ["Al", 2.836, 5.747, 22.859], ["Al", 8.493, 7.638, 22.862], ["Al", 0.949, 1.955, 22.863], ["Al", 4.726, 0.082, 22.866], ["Al", 0.005, 4.799, 22.871], ["Ru", 5.669, 1.97, 24.355], ["Ru", 4.723, 4.801, 24.344], ["Ru", 3.777, 7.63, 24.353], ["Ru", 2.837, 1.025, 24.357], ["Ru", 1.895, 3.853, 24.354], ["Ru", 0.949, 6.687, 24.357], ["Ru", 0.007, 0.081, 24.354], ["Ru", 8.497, 2.91, 24.357], ["Ru", 7.55, 5.745, 24.355], ["Ru", 6.61, 8.573, 24.355], ["Al", 6.611, 3.857, 25.847], ["Al", 5.664, 6.688, 25.847], ["Al", 4.725, 0.082, 25.848], ["Al", 3.782, 2.912, 25.847], ["Al", 2.836, 5.741, 25.847], ["Al", 1.894, 8.573, 25.849], ["Al", 0.95, 1.969, 25.848], ["Al", 0.006, 4.799, 25.847], ["Al", 8.495, 7.629, 25.849], ["Al", 7.553, 1.024, 25.849]], "upper_crystal": {"fills_the_heights_above_A": 26.596, "vectors_A": [[2.83, 0.9433, 0.0], [-0.9433, 2.83, 0.0], [0.0, 0.0, 2.983]], "atoms_A": [["Ru", 5.667, 1.97, 21.375], ["Al", 6.61, 3.856, 22.867]]}}, "notes_on_the_results": {"doubts": ["Few or none of the search's random starts led straight to this form, so a lower one may well exist."]}, "run_times": ["r²SCAN relaxation between two leads, in our DFT code (250 atoms): 26 s on one H100.", "r²SCAN transmission in our DFT code (350 atoms): 578 s on one H100.", "PBEsol transmission in our DFT code (350 atoms): 490 s on one H100.", "LAK transmission in our DFT code (350 atoms): 797 s on one H100."]}